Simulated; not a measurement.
{"film": "amorphous Ga–Zn oxide (Ga:Zn = 2:1)", "defect": "one added H", "method": "Plane-wave PAW DFT in VASP 6.6.1, with the potentials In_d, Ga_d_GW, Zn, O and H, at 450 eV, in a periodic amorphous cell of about 72 metal atoms, made self-consistent at the one k-point (¼, ¼, ¼). Each run begins with a rough one in PBEsol, which in a charged cell gives a BRMIX warning, as it starts from neutral atoms. Every run is a single point at a structure that r²SCAN relaxed in our DFT code, in a cell that a learned potential had quenched. A defect's structure is a minimum from a search about one site. It needn't be the lowest there, nor its charge the stable one. The cell has one defect for about 100 O, and a uniform background cancels any charge. Its O are matched to the perfect film's by the least movement, which also names any vacant site, and a distance from the defect is from the nearest of that site and its H. r²SCAN and LAK are meta-GGAs, and HSE06 is a screened hybrid. A shift is a core electron's binding energy, as XPS sees it, less its element's mean in the perfect cell. An initial-state shift has no hole, and is that of the depth of r²SCAN's 1s level, for the metals too. A shift with the hole comes from the cost in total energy of taking an electron from one atom's O 1s, In 3d, Ga 2p or Zn 2p shell and out of the cell, while the valence electrons relax, without spin, and the atoms and the other core electrons are held. That cost less the 1s level's depth is set against its mean over eight O, or two atoms of that metal, drawn at random from the perfect cell, and the difference is added to the initial-state shift. A defect's cell is aligned with the perfect one on the levels of the half of the atoms that lie furthest from the defect. The atoms described are any hydroxyl's O, the nearest metal to any H on metal and, where electrons are trapped, the nearby metal or pair of metals whose spheres gain most s electrons in r²SCAN. Beside an H, those must also match the metals that hold the electrons in our DFT code. If that leaves no O or no metal, the most changed one is added, which is that within 4 Å whose 1s level the defect moves most, up or down. In, Ga and Zn count as bonded to O within 2.65, 2.35 and 2.5 Å, and to H within 2.45, 2.2 and 2.25, and H to O within 1.3.", "film's_making": "The film is modelled by 8 cubic, periodic and stoichiometric cells of 168 atoms, with no surface and no hydrogen of their own. A learned potential cooled each from a melt, at 10 K/ps from 1,900 to 700 K, at no pressure. r²SCAN relaxed the cells to zero pressure, though a cube keeps a shear stress of about 1 GPa, and aged them: it put a vacancy (neutral, and +2) or a proton at each O, or a hydride beside each metal atom, relaxed, undid that and relaxed again, and kept any form that was over 0.04 eV lower with no O–O or metal–metal bond. A wider search can still find lower ones. A sputtered or ALD film isn't made so, and its structure may differ.", "known_errors": "An initial-state shift can have the wrong sign beside a defect: in our first 450 or so defects, r²SCAN's hole added 0.4 to 1.0 eV at a hydroxyl, and took 0.3 to 1.0 eV from a metal with trapped electrons, 0.2 ± 0.1 from a hydride's metal and 0.1 ± 0.2 from an O beside a vacancy. Beside a charged defect that was alone, with no free carriers, the shifts would be roughly 0.2 eV higher for each positive charge and lower for each negative one, which can be 100% of them, and that isn't added. The few drawn atoms leave the zero of the shifts with a hole unsure by about 0.04 eV, or 8% of a shift of 0.5 eV. In five defects' cells, a cutoff of 600 eV or four k-points moved r²SCAN's shifts by at most 0.01 eV, or 2% of their mean size. Between gases, such shifts were within about 5% of those of PySCF with all electrons, though each metal had only two or three gases. No larger cell was tried, and no second code has repeated a film.", "lab_check": "Against hydroxyls' measured O 1s shifts in eight crystalline hydroxides and oxyhydroxides, r²SCAN's were 14% (0.16 eV) off on average, mostly too small, which passes our bar of 25%. LAK's and HSE06's were 12% off. In amorphous InGaZnO₄, ZnGa₂O₄ and ZnAl₂O₄, seven separations of O 1s from a metal's line, less the same in that metal's own oxide, were 92% (0.23 eV) off in r²SCAN, which misses that bar, though the sources themselves scatter by 0.1 to 0.3 eV. The shifts of metal–metal bonds in GaSe and InSe had the right sign and were 33% too small, but are too few for a test. No shift at a vacancy or a hydride was checked.", "series": "XPS shifts: added H atoms in amorphous Ga–Zn oxide (Ga:Zn = 2:1)", "cell": {"name": "cell 7, site 112", "atoms_with_no_defect": "Ga48 Zn24 O96", "side_Å": 12.9, "film's_density_g/cm³": 5.08}, "charge": "+1", "hydrogen_is": "a hydroxyl", "atoms_within_4_Å_of_the_defect_or_described_below,_by_their_numbers_in_this_cell,_xyz_in_Å": "H 168: 0.00 0.00 0.00; O 167: 0.17 -0.95 0.12; O 100: -0.29 2.29 0.10; Ga 13: 0.75 -1.56 -1.58; Zn 55: -1.72 -1.74 0.75; Zn 48: 0.82 -1.14 2.16; O 96: -2.70 -0.41 -0.26; O 86: 0.21 -0.34 -2.84; O 139: 1.01 0.94 2.59; Ga 10: -0.04 2.35 1.95; Zn 61: -2.74 0.94 1.08; O 112: 2.51 -0.99 -1.59; O 125: -1.11 -1.39 2.60; Zn 50: 0.68 2.81 -1.54; O 92: -1.71 1.60 2.52; Ga 26: -1.08 0.82 -3.33; Ga 27: -1.81 3.02 -0.81; O 134: -1.14 2.43 -2.47; O 108: 2.09 1.94 -2.45; Zn 51: 2.09 0.18 -3.12; O 82: 2.98 -1.12 2.06; O 138: 0.20 -3.18 -2.19; O 162: 3.64 1.48 0.17; O 146: -2.00 -3.40 -0.14; O 160: 1.45 -3.18 1.87", "atoms": [{"line": "O 1s of atom 167", "is": "a hydroxyl's O", "neighbours_(and_how_many_O_each_metal_has)": "Ga at 1.89 Å (4 O), Zn at 2.15 Å (4 O), Zn at 2.15 Å (5 O); H at 0.977 Å", "from_the_defect_Å": 0.98, "in_the_perfect_film": "Ga at 1.79 Å (4 O), Zn at 1.89 Å (4 O), Zn at 1.98 Å (4 O)", "moved_from_there_Å": 0.65, "initial-state_shift_in_r²SCAN_eV": 1.22, "of_which_the_change_from_the_perfect_film_eV": 1.86, "shift_with_the_hole_eV": {"r²SCAN": 1.8, "LAK": 1.91, "HSE06": 1.83}}, {"line": "Zn 2p of atom 55", "is": "the most changed metal within 4 Å", "neighbours": "O at 1.91, 1.94, 1.98 and 2.15 Å; nearest metal Zn at 2.89 Å", "from_the_defect_Å": 2.56, "in_the_perfect_film": "O at 1.92, 1.95, 1.98 and 2.06 Å; nearest metal Zn at 2.82 Å", "moved_from_there_Å": 0.12, "initial-state_shift_in_r²SCAN_eV": 0.14, "of_which_the_change_from_the_perfect_film_eV": 0.63, "shift_with_the_hole_eV": {"r²SCAN": 0.19, "LAK": 0.19, "HSE06": 0.19}}], "other_atoms_within_4_Å": {"columns": "the atom (and its neighbours), its distance from the defect in Å, its initial-state shift in r²SCAN, and the change in that from the perfect film, in eV", "rows": ["O 100 (Ga2Zn) 2.31 -0.03 0.01", "Ga 13 (4 O) 2.34 0.17 0.60", "Zn 48 (5 O, was 4 O) 2.58 0.24 -0.07", "O 96 (GaZn2) 2.75 -0.51 0.22", "O 86 (Ga2Zn) 2.87 -0.15 0.07", "O 139 (Ga2Zn) 2.93 -0.43 -0.34", "Ga 10 (4 O) 3.05 -0.27 -0.03", "Zn 61 (4 O) 3.09 -0.36 -0.02", "O 112 (Ga2Zn) 3.13 -0.25 0.09", "O 125 (Zn4) 3.15 -0.12 0.25", "Zn 50 (4 O) 3.28 0.17 -0.17", "O 92 (GaZn3) 3.44 -0.68 -0.01", "Ga 26 (4 O) 3.60 -0.15 -0.10", "Ga 27 (4 O) 3.61 -0.58 -0.07", "O 134 (Ga2Zn, was Ga2Zn2) 3.65 -0.22 -0.41", "O 108 (GaZn3) 3.76 -0.19 -0.08", "Zn 51 (4 O) 3.76 -0.05 0.02", "O 82 (Ga3Zn) 3.79 0.91 -0.29", "O 138 (Ga2Zn) 3.87 0.34 0.35", "O 162 (Ga2Zn) 3.94 0.04 0.01", "O 146 (GaZn2) 3.95 -0.08 0.35", "O 160 (Ga2Zn, was Ga2) 3.97 -0.27 0.58"]}, "initial-state_shifts_in_r²SCAN_of_the_cell's_95_O_other_than_a_hydroxyl's": {"mean_change_from_the_perfect_film_of_the_14_within_4_Å_eV": 0.06, "greatest_eV": {"here": 1.03, "at_the_same_sites_in_the_perfect_film": 1.2}, "number_over_+0.8_eV": {"here": 5, "at_the_same_sites_in_the_perfect_film": 4}}, "rough_addition_to_the_shifts_beside_the_defect_if_it_were_alone,_with_no_background_or_free_carriers,_as_a_point_charge_in_the_film's_calculated_static_permittivity_eV": 0.25, "mean_seconds_for_one_hole_on_16_vCPUs,_with_the_last_two_starting_from_r²SCAN's_orbitals": {"the start in PBEsol": 246, "r²SCAN": 312, "LAK": 334, "HSE06": 2670}, "run_times": ["r²SCAN ground state, with core levels and field gradients, in VASP, 2 runs (168 to 169 atoms): 353 to 568 s each on 16 vCPUs (AMD EPYC).", "single points with a core hole in r²SCAN, then LAK, then HSE06, in VASP, 2 runs (169 atoms): 2,636 to 4,492 s each on 16 vCPUs (AMD EPYC).", "LAK ground state, with core levels and field gradients, in VASP (169 atoms): 879 s on 16 vCPUs (AMD EPYC).", "HSE06 ground state, with core levels and field gradients, in VASP (169 atoms): 3,429 s on 16 vCPUs (AMD EPYC)."]}